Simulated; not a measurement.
{"formula": "Cs2TlRh3F12", "space_group": "R-3m", "property": "relaxed structure and formation energy", "method": {"name": "r²SCAN", "program": "dft", "known_error": "On oxides and halides in our tests, it missed measured formation enthalpies by 0.07 eV per atom and volumes by 1% on average. Its competing phases and elements may have used any of our builds. Put on one zero, their energies agreed within 0.13 meV per atom in nine of ten, but about one magnetic run in fifty ended in another state."}, "notes": ["A learned potential took the relaxation's first steps, and DFT finished it. No distortion of lower symmetry was looked for, except any that an order of spins or orbitals brings, so the crystal may be unstable against one.", "The values with spin–orbit coupling rest on a further run, with no atom moved. All the others leave it out.", "The hull is built from a list of measured and predicted phases of these elements, in the same method. Most of those were relaxed by a learned potential and then loosely by DFT, which in a few left the potential's cell as it was.", "In our tests the cohesive energies of 22 transition metals missed by 0.4 eV per atom on average, and a compound carries its elements' errors in proportion.", "Without spin–orbit coupling, which lowers free atoms of Tl, Pb, Bi and Po, the cohesive energy is too high.", "A label such as F1 counts that element's sites, in the structure's order.", "The formation energy is relative to bcc Cs, hcp Tl, fcc Rh and F₂ molecules.", "Our list of phases has no other structure of this formula, so none was compared.", "In our tests on compounds of Rh, Ir, Pd, Pt or Au with oxygen or a halogen, the gap in r²SCAN was typically 30 to 50% narrower than HSE06's, which may itself be too wide."], "structure": {"cell": {"a": 7.393, "c": 19.586}, "sites": [["Cs", "6c", 0, 0, 0.3819], ["Tl", "3a", 0, 0, 0], ["Rh", "9d", 0.5, 0, 0.5], ["F", "18h", 0.1354, 0.8646, 0.1501], ["F", "18h", 0.1439, 0.8561, 0.7343]], "relaxed_in": "r²SCAN", "before_relaxation": {"source": "a calculated one from the Alexandria database", "space_group": "R-3m", "cell": {"a": 7.523, "c": 19.954}, "sites": [["Cs", "6c", 0, 0, 0.3791], ["Tl", "3a", 0, 0, 0], ["Rh", "9d", 0.5, 0, 0.5], ["F", "18h", 0.1354, 0.8646, 0.1503], ["F", "18h", 0.1461, 0.8539, 0.7342]]}}, "values": {"formation_energy_eV_per_atom": -2.151, "energy_above_hull_meV_per_atom": 0, "cohesive_energy_eV_per_atom": 3.84, "band_gap_eV": 1.3, "gap_is_direct": true, "least_direct_gap_eV": 1.3, "density_g_per_cm3": 5.41, "volume_Å3_per_atom": 17.17, "magnetic_order": "none", "formation_energy_with_spin_orbit_eV_per_atom": -2.144, "band_gap_with_spin_orbit_eV": 1.23, "least_direct_gap_with_spin_orbit_eV": 1.23, "dimensions_of_bonding": 3, "is_polar": false, "nearest_neighbours_Å": {"Rh–F": 1.96, "Tl–F": 2.76, "Cs–F": 2.93}, "neighbours": {"Cs": "15 F (6 at 2.93 to 3.22 and 9 at 3.66 to 3.73 Å)", "Tl": "6 F at 2.76 Å [TlF₆ octahedron, angles 81 to 99°]", "Rh": "6 F (2 at 1.96 and 4 at 1.99 Å) [RhF₆ octahedron, angles 82 to 98°]", "F1": "2 Rh at 1.99 Å (136° apart) and 1 Cs at 3.22 Å", "F2": "1 Rh at 1.96 Å, 1 Tl at 2.76 Å and 3 Cs (1 at 2.93 and 2 at 3.73 Å)"}, "shortest_distances_of_other_pairs_Å": {"Rh–Rh": 3.7, "Tl–Rh": 3.9}, "lowest_mixture_of_other_formulas": [{"formula": "Cs2RhF5", "space_group": "Pnma", "share_of_atoms": 0.444, "formation_energy_eV_per_atom": -2.508, "structure_is_by_analogy": true}, {"formula": "TlRhF4", "space_group": "C2/c", "share_of_atoms": 0.333, "formation_energy_eV_per_atom": -1.897, "structure_is_from": "OQMD"}, {"formula": "RhF3", "space_group": "R-3c", "share_of_atoms": 0.222, "formation_energy_eV_per_atom": -1.811, "structure_is_from": "the Materials Project"}], "energy_above_that_mixture_meV_per_atom": -2}, "notes_on_the_results": {"notes": ["Through its 6 F, Tl shares corners with 6 Rh. Through its 6 F, Rh shares corners with 2 Tl and 4 Rh (Rh–F–Rh 136°). That count leaves out Cs.", "The relaxed crystal is itself among the listed phases, one from Alexandria.", "No moments survive from a start with parallel spins.", "The band gap is direct, at Γ. The conduction bands are as low at the zone-boundary point k = (0, 0, 1.5), to within 0.01 eV. Here k is in the reciprocal axes of the conventional cell."]}, "run_times": {"relaxation_and_ground_state": ["The learned potential PET-MAD, first guess at the structure, which DFT may not use (18 atoms): 13 s on 4 vCPUs (AMD EPYC).", "r²SCAN single point, 2 runs (18 atoms): 8 s (25 k-points) and 12 s (3×3×3 k-mesh, spin-polarised) on 4 vCPUs.", "r²SCAN relaxation (18 atoms, 3×3×3 k-mesh, 5 steps): 13 s on 4 vCPUs (AMD EPYC).", "r²SCAN relaxation (18 atoms, 5×5×5 k-mesh, 2 steps): 17 s on 16 vCPUs (Intel Xeon).", "r²SCAN single point with band energies, 2 runs (18 atoms, 3×3×3 k-mesh): 12 s (bands at 6 k-points) and 13 s (bands at 33 k-points) on 4 vCPUs (Intel Xeon).", "r²SCAN+SOC single point with band energies (18 atoms, 25 k-points, bands at 9 k-points): 7 s on 16 vCPUs (AMD EPYC).", "Together these used 11 vCPU-minutes."]}}